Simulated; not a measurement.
{"formula": "RbC2O2", "space_group": "C2/m", "property": "electronic permittivity and Born charges", "method": {"name": "HSE06 perturbation theory, with the ions held, on the structure from r²SCAN", "program": "dft", "known_error": "In our tests of HSE06 on 19 crystals without moments, the electronic permittivity was typically 2% from the measured one, and at worst 35% too low."}, "notes": ["The indices and the reflectance, at normal incidence, hold well below the gap and above the vibrations, and the polarisability is by Clausius and Mossotti's relation. A single permittivity is a mean over directions, and the single index and the reflectance follow from the mean electronic permittivity. The principal indices are listed lowest first, and the birefringence is their spread.", "Tensors have x along a and y in the plane of a and b, and a Born tensor is that of the atom at its site's listed position, with a row for each direction of the field.", "The structure's stability wasn't tested in HSE06.", "The remaining notes are on the crystal's structure and ground state.", "The gap in r²SCAN is typically 20 to 30% too narrow, by our tests."], "values": {"electronic_permittivity": 2.57, "refractive_index": 1.6, "principal_refractive_indices": [1.399, 1.69, 1.701], "birefringence": 0.302, "reflectance_below_the_gap": 0.054, "electronic_polarisability_Å3_per_formula_unit": 6.71, "electronic_permittivity_tensor": [[2.47, 0, -0.44], [0, 2.89, 0], [-0.44, 0, 2.34]], "born_charges_e": [{"site": "Rb", "mean": 1.33, "tensor": [[1.27, 0, -0.08], [0, 1.46, 0], [-0.08, 0, 1.26]]}, {"site": "C", "mean": 0.89, "tensor": [[0.77, -1.65, -0.6], [-1.62, 1.29, 1.37], [-0.58, 1.41, 0.61]]}, {"site": "O", "mean": -1.56, "tensor": [[-1.41, 0.94, 0.64], [0.96, -2.03, -0.79], [0.62, -0.85, -1.24]]}]}, "structure": {"cell": {"a": 10.587, "b": 6.816, "c": 4.544, "beta": 92.59}, "sites": [["Rb", "4i", 0.1541, 0, 0.2942], ["C", "8j", 0.0508, 0.3918, 0.894], ["O", "8j", 0.1114, 0.26, 0.7706]], "relaxed_in": "r²SCAN", "starting_structure": "a calculated one from the Materials Project"}, "ground_state": {"method": "r²SCAN", "program": "dft", "energy_above_hull_meV_per_atom": 247, "magnetic_order": "none"}, "run_times": {"this_property": ["HSE06 single point (10 atoms, 18 k-points): 12 s on 16 vCPUs (Intel Xeon).", "HSE06 DFPT permittivity and Born charges with their ground state (10 atoms, 18 k-points, further k-points of its own for the field's response): 25 s on 16 vCPUs (Intel Xeon).", "Together these used 9.9 vCPU-minutes."]}}